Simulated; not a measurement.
{"formula": "W7O17(PO4)2", "space_group": "P2_1/c", "property": "band gap", "method": {"name": "HSE06, without phonons or spin–orbit coupling", "program": "dft", "known_error": "In our tests HSE06 left no gap in two magnets that are measured to have one of about 1 eV or more."}, "notes": ["The calculation keeps the crystal's symmetry, so it could miss a gap that needs orbitals or charges to order, or atoms to pair.", "Spin–orbit coupling, which is left out, can open a gap in a partly filled 4d or 5d shell.", "The remaining notes are on the crystal's structure and ground state.", "The magnetic orders were compared without spin–orbit coupling, which is strong on W, and can change which is lowest.", "r²SCAN+U can choose the wrong magnetic order, or give one to a crystal that really has none.", "A U can give moments to a compound with one d electron that really has none, as it does the metal SrVO₃, and VO₂, whose ions really pair."], "caution": "Some of these results are doubtful; see the notes after them.", "values": {"band_gap_eV": 0.0}, "structure": {"cell": {"a": 5.312, "b": 6.581, "c": 27.229, "beta": 100.94}, "sites": [["W", "2a", 0, 0, 0], ["W", "4e", 0.1078, 0.1562, 0.6135], ["W", "4e", 0.3331, 0.5088, 0.3297], ["W", "4e", 0.4435, 0.1726, 0.4441], ["P", "4e", 0.1936, 0.7009, 0.2089], ["O", "2d", 0.5, 0, 0.5], ["O", "4e", 0.0674, 0.1955, 0.7964], ["O", "4e", 0.0579, 0.1686, 0.06], ["O", "4e", 0.0768, 0.6537, 0.3486], ["O", "4e", 0.1723, 0.5093, 0.1766], ["O", "4e", 0.1933, 0.5181, 0.908], ["O", "4e", 0.1843, 0.19, 0.9677], ["O", "4e", 0.2798, 0.6393, 0.2638], ["O", "4e", 0.3074, 0.6455, 0.5249], ["O", "4e", 0.3001, 0.5237, 0.0846], ["O", "4e", 0.385, 0.1556, 0.8846], ["O", "4e", 0.4203, 0.1916, 0.1444], ["O", "4e", 0.3955, 0.6558, 0.6954]], "relaxed_in": "r²SCAN+U (U = 3 eV on W)", "starting_structure": "a calculated one from the Materials Project"}, "ground_state": {"method": "r²SCAN+U", "program": "dft", "energy_above_hull_meV_per_atom": 0, "band_gap_eV": 0.0, "band_gap_with_spin_orbit_eV": 0.0, "magnetic_order": "ferromagnetic", "kind_of_order_is_decided_in_this_method": false}, "notes_on_the_results": {"notes": ["It isn't counted as a half-metal in HSE06: the minority spin has a gap of 2.36 eV, but the Fermi level lies at or beyond its upper edge.", "The moments change markedly in HSE06: one on W is 0.07 μB, against 0.34 μB in r²SCAN+U.", "HSE06's run for the gap ends with other moments than the ground state's: the net moment per formula unit goes from 1.93 to 0.50 μB.", "The remaining notes are on the crystal's structure and ground state.", "The magnetic order is undecided, since the lowest states are too close to rank with confidence.", "The ground state's Fermi level lies about 1.0 eV above a gap of about 1.2 eV, with 4 electrons between them for every 68 atoms.", "The crystal comes out as a metal with its U, which suits insulators: a U favours moments, and an order of charges or orbitals that would open a gap can be missed."]}, "run_times": {"this_property": ["HSE06 single point with band energies (68 atoms, 8 k-points, bands at 3 k-points, spin-polarised): 2.8 min on 32 vCPUs (Intel Xeon).", "PBEsol+U single point (68 atoms, 9 k-points, spin-polarised): 38 s on 16 vCPUs (Intel Xeon).", "HSE06 single point (68 atoms, 8 k-points, spin-polarised): 1.7 min on 32 vCPUs (Intel Xeon).", "Together these used 2.6 vCPU-hours."]}}